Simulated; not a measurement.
{"formula": "Co3(PO4)4", "space_group": "P2_1/c", "property": "band gap and magnetic moments under pressure", "method": {"name": "r²SCAN+U (U = 2.3 eV on Co), from cells of slightly less and more volume with the shape and atoms relaxed, at 0 K", "program": "dft", "known_error": "In our tests of r²SCAN on nine mostly stiff crystals without moments, the gap's dE/d ln V was on average 1.0 eV from the measured one and its dE/dP 7 meV per GPa, though a soft crystal's error per GPa can be many times that, and those tests say nothing of a magnet's slopes."}, "notes": ["The remaining notes are on the crystal's structure and ground state.", "In our tests on oxides, the gap in r²SCAN with a U missed measured ones by 0.5 eV on average, and was about as often too wide as too narrow.", "r²SCAN+U can choose the wrong magnetic order, or give one to a crystal that really has none."], "caution": "Some of these results are doubtful; see the notes after them.", "structure": {"cell": {"a": 8.049, "b": 5.093, "c": 15.728, "beta": 111.14}, "sites": [["Co", "2a", 0, 0, 0], ["Co", "4e", 0.3182, 0.1257, 0.2968], ["P", "4e", 0.029, 0.0152, 0.6453], ["P", "4e", 0.4294, 0.0801, 0.1195], ["O", "4e", 0.0409, 0.7432, 0.9221], ["O", "4e", 0.0596, 0.7222, 0.0941], ["O", "4e", 0.1117, 0.0344, 0.3116], ["O", "4e", 0.2057, 0.0736, 0.7213], ["O", "4e", 0.258, 0.112, 0.0394], ["O", "4e", 0.4017, 0.0135, 0.2088], ["O", "4e", 0.454, 0.1452, 0.8946], ["O", "4e", 0.4562, 0.6741, 0.8752]], "relaxed_in": "r²SCAN+U (U = 2.3 eV on Co)", "starting_structure": "a calculated one from the Alexandria database"}, "values": {"gap_slope_with_pressure_meV_per_GPa": -35.0, "gap_slope_with_log_volume_eV": 0.96, "least_direct_gap_slope_with_log_volume_eV": 1.3, "log_moment_slope_with_log_volume": 0.18, "hydrostatic_bulk_modulus_GPa": 27.5}, "ground_state": {"method": "r²SCAN+U", "program": "dft", "energy_above_hull_meV_per_atom": 183, "band_gap_eV": 0.21, "magnetic_order": "antiferromagnetic", "kind_of_order_is_decided_in_this_method": false}, "notes_on_the_results": {"notes": ["With 1% less and more volume (steps of 0.01 in ln V), and the shape and atoms relaxed, in the same magnetic order, the pressure changes by +0.29 and −0.27 GPa, which is a bulk modulus of 27.5 GPa. Each 1% of volume changes a by 0.47%, b by 0.11% and c by 0.54%, and the angles too.", "The r²SCAN+U gap changes by −11 meV when squeezed and by +8 meV when stretched, so dE/d ln V is 0.96 eV and dE/dP is −35.0 meV per GPa.", "The least direct gap changes by −15 meV when squeezed and by +11 meV when stretched, so its dE/d ln V is 1.30 eV and its dE/dP is −47.3 meV per GPa.", "The integral of the spin density's size, which is 0.63 μB per atom, changes by −0.19% when squeezed and by +0.16% when stretched, so d ln m/d ln V is 0.18.", "Its elastic constants didn't settle whether the structure is mechanically stable, and these results are for it with its symmetry kept.", "A slope of under 1 eV in the volume is within the method's error, so even its sign is unsure."]}, "run_times": {"this_property": ["r²SCAN+U relaxation in a fixed cell, 9 runs (92 atoms, 40 k-points, spin-polarised): from 2.7 min (3 steps) to 29 min (9 steps) on 16 vCPUs, summing to 1.7 h.", "r²SCAN+U single point with band energies, 3 runs (92 atoms, 40 k-points, spin-polarised): from 3.1 min (bands at 52 k-points) to 10 min (bands at 73 k-points) on 16 vCPUs (Intel Xeon), summing to 17 min.", "Together these used 32 vCPU-hours."]}}